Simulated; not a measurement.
{"formula": "Cu4Ge", "space_group": "Imma", "property": "Bader charges", "method": {"name": "r²SCAN, with Bader's analysis of the density", "program": "our DFT code", "known_error": "In our tests on over 100 crystals, our DFT code's and VASP's mean charges of an element differed by 0.01 e in the median, and by about 0.3 e at most, in perchlorates, where our DFT code's match a calculation with all the electrons."}, "notes": ["Sites are numbered by element in the order of the structure's list, and are given only where an element's atoms differ by 0.05 e or more.", "A Bader charge is not an oxidation state: in a salt it's usually smaller, and in an alloy it also counts how the atoms share the space.", "Our own script averages the atoms' charges, and gives any maximum of the density on a bond between two like atoms of a non-metal or metalloid to those atoms.", "Electrons between the atoms, as in an electride, count as an atom's unless the density has a maximum there."], "values": {"mean_charges_e": {"Cu": 0.02, "Ge": -0.09}, "charges_of_unlike_sites_e": {"Cu1": 0.05, "Cu2": 0.06, "Cu3": -0.01}, "mean_basin_volumes_Å3": {"Cu": 11.6, "Ge": 15.1}}, "structure": {"cell": {"a": 3.933, "b": 5.019, "c": 12.464}, "sites": [["Cu", "4a", 0, 0, 0], ["Cu", "4e", 0, 0.25, 0.3923], ["Cu", "8h", 0, 0.005, 0.1952], ["Ge", "4e", 0, 0.25, 0.6089]], "relaxed_in": "r²SCAN", "starting_structure": "a calculated one from the Alexandria database"}, "ground_state": {"method": "r²SCAN", "program": "our DFT code", "energy_above_hull_meV_per_atom": 63, "magnetic_order": "none"}, "notes_on_the_results": {"notes": ["The remaining notes are on the crystal's structure and ground state.", "Another structure of this formula, one from Alexandria in space group C2/m, lies 22 meV per atom below the crystal."]}, "run_times": {"this_property": ["Our DFT code, r²SCAN single point with Bader charges (10 atoms, 800 k-points): 43 s on 4 vCPUs (AMD EPYC)."]}}